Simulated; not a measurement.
{"formula": "C4H2Cl2O3", "space_group": "P-1", "property": "effective masses", "method": {"name": "r²SCAN+rVV10 without spin–orbit coupling or phonons, as the bare bands' conductivity masses, averaged over each edge's carriers at 300 K", "program": "The DFT code and BoltzTraP2 26.3.1"}, "notes": ["A carrier's mass is the harmonic mean over directions.", "The distance to the next band is the least at one k-point, among the states within 0.1 eV of the edge.", "Coordinates of k are in the reciprocal axes of the conventional cell.", "The remaining notes are on the crystal's structure and ground state.", "In a crystal of molecules, the gap in r²SCAN+rVV10 was typically 35 to 45% narrower than by G₀W₀ in our tests."], "values": {"electron_mass_mₑ": 5.7, "electron_masses_by_direction_mₑ": {"at 22° from the normal to the bc plane": 2.9, "at 6° from [1−1−1]": 7.0, "at 17° from b": 22}, "electron_density_of_states_mass_mₑ": 5.3, "effective_density_of_conduction_states_at_300_K_per_cm3": 3.1e+20, "conduction_bottom_at": "Γ", "distance_to_the_next_conduction_band_eV": 0.02, "hole_mass_mₑ": 4.8, "hole_masses_by_direction_mₑ": {"at 3° from a": 2.2, "at 7° from b": 9.2, "at 7° from the normal to the ab plane": 19}, "hole_density_of_states_mass_mₑ": 6.5, "effective_density_of_valence_states_at_300_K_per_cm3": 4.1e+20, "valence_top_at": "near k = (−0.01, 0.16, 0.2)", "distance_to_the_next_valence_band_eV": 0.0}, "structure": {"cell": {"a": 6.135, "b": 7.886, "c": 12.243, "alpha": 99.79, "beta": 103.57, "gamma": 89.95}, "sites": [["C", "2i", 0.0085, 0.449, 0.1411], ["C", "2i", 0, 0.4826, 0.7377], ["C", "2i", 0.1733, 0.3804, 0.736], ["C", "2i", 0.2102, 0.9506, 0.145], ["C", "2i", 0.2898, 0.3735, 0.8546], ["C", "2i", 0.3262, 0.0196, 0.2637], ["C", "2i", 0.5006, 0.1199, 0.2624], ["C", "2i", 0.4906, 0.8751, 0.8586], ["H", "2i", -0.0054, 0.7674, 0.96], ["H", "2i", 0.1565, 0.4983, 0.1193], ["H", "2i", 0.3427, 0.9361, 0.8805], ["H", "2i", 0.5068, 0.2883, 0.0406], ["O", "2i", 0.0179, 0.7261, 0.8832], ["O", "2i", 0.0459, 0.8537, 0.1107], ["O", "2i", 0.1845, 0.472, 0.9249], ["O", "2i", 0.3163, 0.0117, 0.075], ["O", "2i", 0.4539, 0.2942, 0.8887], ["O", "2i", 0.4833, 0.2874, 0.1173], ["Cl", "2i", 0.1907, 0.4651, 0.3733], ["Cl", "2i", 0.2389, 0.9708, 0.376], ["Cl", "2i", 0.2585, 0.2719, 0.623], ["Cl", "2i", 0.3077, 0.7713, 0.6261]], "relaxed_in": "r²SCAN+rVV10", "starting_structure": "a measured one from the Crystallography Open Database"}, "ground_state": {"method": "r²SCAN+rVV10", "program": "dft", "energy_above_hull_meV_per_atom": 232, "magnetic_order": "none"}, "notes_on_the_results": {"notes": ["The valence band comes within 0.02 eV of its top at Γ too.", "The remaining notes are on the crystal's structure and ground state.", "Its volume ends 6% smaller than in the measured structure from which it began. The calculation leaves out thermal and zero-point expansion."], "on_the_method": {"known_error": "We have no test on crystals of molecules or on bands as narrow as its electrons' and holes', whose masses depend strongly on the functional, and whose real carriers often hop as small polarons."}}, "run_times": {"this_property": ["r²SCAN+rVV10 single point with band energies, 6 runs (44 atoms, 20 k-points): from 6 s (bands at 1 k-point) to 56 s (bands at 320 k-points) on 16 vCPUs, summing to 2.6 min.", "BoltzTraP2, band interpolation and Boltzmann transport (44 atoms, 8 bands, 369 irreducible k-points): 5 s on 4 vCPUs (Intel Xeon).", "Together these used 42 vCPU-minutes."]}}